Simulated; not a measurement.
{"formula": "AlVMoO6", "space_group": "P4_2nm", "property": "infrared spectrum", "method": {"name": "r²SCAN+U (U = 1 eV on V and 2.7 eV on Mo), from the harmonic vibrations at Γ and the Born charges, with those charges from Berry phases, and with the electronic permittivity in HSE06", "program": "dft", "known_error": "In our tests of r²SCAN on 200 measured infrared and Raman lines of 41 crystals, half of the frequencies were within 1.6% and nine in ten within 7%, soft ones worst, but no intensity was compared with a measurement; none of those tests was on a magnet."}, "notes": ["In our tests HSE06's electronic permittivity was 5% below the measured one in MnO, and 7 to 25% below PBEsol+U's in four oxides.", "By symmetry, the optical modes are 3B1 + 9B2, seen in Raman spectra alone; 8A1 + 14E, seen in both Raman and infrared spectra; and 3A2, seen in neither.", "Only a few kinds of bond are examined in naming a mode's motion, so it may also stretch others.", "The lines are at their harmonic, transverse frequencies. Stability away from Γ wasn't calculated. Intensities are areas, averaged over directions and for a mole of the formula as it's written. A relative one has the largest as 100, and is null where symmetry forbids the line. Brackets give the direction of the field that is absorbed. Only the main shares of the kinetic energy are given.", "The remaining notes are on the crystal's structure and ground state.", "The gap in r²SCAN+U may be too narrow, but a U on Mo or W can also open a gap in a crystal that is really a metal.", "r²SCAN+U can choose the wrong magnetic order, or give one to a crystal that really has none.", "A U can give moments to a compound with one d electron that really has none, as it does the metal SrVO₃, and VO₂, whose ions really pair."], "caution": "Some of these results are doubtful; see the notes after them.", "values": {"infrared_active_lines": 22, "strongest_line_cm-1": 220, "its_intensity_km_per_mol": 4745, "total_intensity_km_per_mol": 17462, "highest_polar_longitudinal_frequency_cm-1": 864, "lines": [{"frequency_cm-1": 97, "symmetry": "E (⊥ c)", "relative_intensity": 4, "raman_active": true, "kinetic_energy": "Mo 62%, V 36%"}, {"frequency_cm-1": 166, "symmetry": "B1", "relative_intensity": null, "raman_active": true, "kinetic_energy": "O 100%"}, {"frequency_cm-1": 178, "symmetry": "B2", "relative_intensity": null, "raman_active": true, "kinetic_energy": "Mo 56%, V 24%"}, {"frequency_cm-1": 189, "symmetry": "E (⊥ c)", "relative_intensity": 44, "raman_active": true, "kinetic_energy": "Al 28%, V 26%, O 26%"}, {"frequency_cm-1": 220, "symmetry": "E (⊥ c)", "relative_intensity": 100, "raman_active": true, "kinetic_energy": "O 63%, V 21%"}, {"frequency_cm-1": 241, "symmetry": "A2", "relative_intensity": null, "raman_active": false, "kinetic_energy": "O 100%"}, {"frequency_cm-1": 273, "symmetry": "A1 (∥ c)", "relative_intensity": 89, "raman_active": true, "kinetic_energy": "O 59%, Mo 23%, V 18%", "motion": "stretches V–O"}, {"frequency_cm-1": 277, "symmetry": "E (⊥ c)", "relative_intensity": 6, "raman_active": true, "kinetic_energy": "O 62%, V 22%"}, {"frequency_cm-1": 279, "symmetry": "A2", "relative_intensity": null, "raman_active": false, "kinetic_energy": "O 100%"}, {"frequency_cm-1": 286, "symmetry": "B2", "relative_intensity": null, "raman_active": true, "kinetic_energy": "V 46%, O 27%, Mo 25%"}, {"frequency_cm-1": 313, "symmetry": "A1 (∥ c)", "relative_intensity": 0, "raman_active": true, "kinetic_energy": "V 55%, Mo 34%"}, {"frequency_cm-1": 317, "symmetry": "E (⊥ c)", "relative_intensity": 0, "raman_active": true, "kinetic_energy": "O 48%, Mo 27%, V 24%"}, {"frequency_cm-1": 342, "symmetry": "E (⊥ c)", "relative_intensity": 0, "raman_active": true, "kinetic_energy": "O 78%, V 15%"}, {"frequency_cm-1": 360, "symmetry": "B2", "relative_intensity": null, "raman_active": true, "kinetic_energy": "Al 52%, O 38%"}, {"frequency_cm-1": 387, "symmetry": "E (⊥ c)", "relative_intensity": 3, "raman_active": true, "kinetic_energy": "Al 62%, O 19%"}, {"frequency_cm-1": 398, "symmetry": "B1", "relative_intensity": null, "raman_active": true, "kinetic_energy": "O 100%"}, {"frequency_cm-1": 415, "symmetry": "B1", "relative_intensity": null, "raman_active": true, "kinetic_energy": "O 100%"}, {"frequency_cm-1": 421, "symmetry": "E (⊥ c)", "relative_intensity": 6, "raman_active": true, "kinetic_energy": "O 69%, Al 26%", "motion": "stretches V–O"}, {"frequency_cm-1": 438, "symmetry": "A1 (∥ c)", "relative_intensity": 17, "raman_active": true, "kinetic_energy": "Al 88%", "motion": "stretches Al–O"}, {"frequency_cm-1": 442, "symmetry": "E (⊥ c)", "relative_intensity": 5, "raman_active": true, "kinetic_energy": "O 85%"}, {"frequency_cm-1": 454, "symmetry": "E (⊥ c)", "relative_intensity": 2, "raman_active": true, "kinetic_energy": "O 49%, Al 41%", "motion": "stretches Al–O"}, {"frequency_cm-1": 465, "symmetry": "A2", "relative_intensity": null, "raman_active": false, "kinetic_energy": "O 100%"}, {"frequency_cm-1": 497, "symmetry": "A1 (∥ c)", "relative_intensity": 1, "raman_active": true, "kinetic_energy": "O 93%"}, {"frequency_cm-1": 500, "symmetry": "E (⊥ c)", "relative_intensity": 2, "raman_active": true, "kinetic_energy": "O 85%"}, {"frequency_cm-1": 503, "symmetry": "B2", "relative_intensity": null, "raman_active": true, "kinetic_energy": "O 80%, Al 17%", "motion": "stretches Al–O and V–O"}, {"frequency_cm-1": 523, "symmetry": "E (⊥ c)", "relative_intensity": 66, "raman_active": true, "kinetic_energy": "O 95%"}, {"frequency_cm-1": 525, "symmetry": "B2", "relative_intensity": null, "raman_active": true, "kinetic_energy": "O 94%", "motion": "stretches Al–O"}, {"frequency_cm-1": 543, "symmetry": "E (⊥ c)", "relative_intensity": 0, "raman_active": true, "kinetic_energy": "O 94%"}, {"frequency_cm-1": 552, "symmetry": "A1 (∥ c)", "relative_intensity": 5, "raman_active": true, "kinetic_energy": "O 97%", "motion": "stretches V–O"}, {"frequency_cm-1": 618, "symmetry": "B2", "relative_intensity": null, "raman_active": true, "kinetic_energy": "O 99%"}, {"frequency_cm-1": 624, "symmetry": "A1 (∥ c)", "relative_intensity": 1, "raman_active": true, "kinetic_energy": "O 98%"}, {"frequency_cm-1": 679, "symmetry": "E (⊥ c)", "relative_intensity": 15, "raman_active": true, "kinetic_energy": "O 90%", "motion": "stretches Al–O"}, {"frequency_cm-1": 698, "symmetry": "B2", "relative_intensity": null, "raman_active": true, "kinetic_energy": "O 77%", "motion": "stretches V–O"}, {"frequency_cm-1": 717, "symmetry": "A1 (∥ c)", "relative_intensity": 0, "raman_active": true, "kinetic_energy": "O 99%", "motion": "stretches Al–O and V–O"}, {"frequency_cm-1": 725, "symmetry": "B2", "relative_intensity": null, "raman_active": true, "kinetic_energy": "O 74%"}, {"frequency_cm-1": 799, "symmetry": "A1 (∥ c)", "relative_intensity": 0, "raman_active": true, "kinetic_energy": "O 100%"}, {"frequency_cm-1": 837, "symmetry": "B2", "relative_intensity": null, "raman_active": true, "kinetic_energy": "O 100%"}]}, "structure": {"cell": {"a": 4.471, "c": 8.946}, "sites": [["Al", "2a", 0, 0, 0], ["V", "2a", 0, 0, 0.3374], ["Mo", "2a", 0, 0, 0.6648], ["O", "4c", 0.1976, 0.1976, 0.1626], ["O", "4c", 0.2016, 0.2016, 0.8382], ["O", "4c", 0.2036, 0.2036, 0.4971]], "relaxed_in": "r²SCAN+U (U = 1 eV on V and 2.7 eV on Mo)", "starting_structure": "a calculated one from the Alexandria database"}, "ground_state": {"method": "r²SCAN+U", "program": "dft", "energy_above_hull_meV_per_atom": 21, "magnetic_order": "antiferromagnetic"}, "notes_on_the_results": {"notes": ["The second strongest line, at 273 cm⁻¹, is 89% as strong as the strongest, so a small error could make them change places.", "The Born charges, as means over directions and each element's atoms, are 3.79 for Al, 6.24 for V, 7.44 for Mo and −2.91 for O. A line's dipole needn't follow from the mean Born charges, since their principal values run from 4.70 to 7.69 for V, from 5.88 to 8.51 for Mo and from −5.54 to −1.36 for O."]}, "run_times": {"this_property": ["r²SCAN+U finite-difference Γ-point phonons with their ground state (18 atoms, 128 k-points, spin-polarised): 4.8 min on 16 vCPUs (AMD EPYC).", "r²SCAN+U single point with Berry-phase polarisation, 22 runs (18 atoms, 405 k-points, spin-polarised): 14 s to 2.6 min each on 16 vCPUs, summing to 15 min.", "HSE06 single point (18 atoms, 75 k-points, spin-polarised): 3.1 min on 16 vCPUs (Intel Xeon).", "HSE06 DFPT permittivity and Born charges with their ground state (18 atoms, 75 k-points, further k-points of its own for the field's response, spin-polarised): 5.5 min on 32 vCPUs (Intel Xeon).", "Together these used 9.0 vCPU-hours."]}}